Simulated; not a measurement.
{"formula": "Sc3RuAl3Sn2", "space_group": "P-62m", "property": "plasma frequency and Fermi velocity", "method": {"name": "r²SCAN", "program": "The DFT code and BoltzTraP2 26.3.1", "known_error": "In our tests on 28 metals, its plasma frequencies missed the measured ones by 13% in the median and were mostly too high, most of all in the magnets Fe and FeSn, at 1.7 and 2.6 times the measured."}, "notes": ["BoltzTraP2 interpolated the bands from 640 irreducible k-points. The sums over the Fermi surface are at 300 K, without spin–orbit coupling. The plasma frequency is Drude's, unscreened. All electrons are taken to have one mean free path λ, which isn't calculated. Correlations that make electrons heavier are left out."], "structure": {"cell": {"a": 6.974, "c": 4.185}, "sites": [["Sc", "3f", 0.3942, 0, 0], ["Ru", "1a", 0, 0, 0], ["Al", "3g", 0.7773, 0, 0.5], ["Sn", "2d", "1/3", "2/3", 0.5]], "relaxed_in": "r²SCAN", "starting_structure": "a calculated one from the Alexandria database"}, "values": {"plasma_frequency_eV": 1.78, "rms_fermi_velocity_1e5_m_per_s": 2.86, "resistivity_times_mean_free_path_1e-16_ohm_m2": 47.9, "lowest_plasma_frequency_eV": 1.78, "highest_plasma_frequency_eV": 1.79, "resistivity_times_mean_free_path_along_best_axis_1e-16_ohm_m2": 43.0, "resistivity_times_mean_free_path_along_worst_axis_1e-16_ohm_m2": 50.8}, "ground_state": {"method": "r²SCAN", "program": "dft", "energy_above_hull_meV_per_atom": 33, "magnetic_order": "none"}, "notes_on_the_results": {"notes": ["The plasma frequency is 1.78 eV in the ab plane and 1.79 along c, with a root mean square of 1.78. On their own k-mesh, these sums have 0.29 states per eV and atom at the Fermi level.", "The resistivity times λ is 50.8 × 10⁻¹⁶ Ω m² in the ab plane and 43.0 along c, with a harmonic mean of 47.9."]}, "run_times": {"this_property": ["r²SCAN single point with band energies (9 atoms, 360 k-points, bands at 48 k-points): 18 s on 4 vCPUs (AMD EPYC).", "r²SCAN single point with band energies, 6 runs (9 atoms, 360 k-points): from 10 s (bands at 126 k-points) to 16 s (bands at 640 k-points) on 16 vCPUs (AMD EPYC), summing to 85 s.", "BoltzTraP2, band interpolation and Boltzmann transport, 4 runs (9 atoms, 6 bands): from 3 s (48 irreducible k-points) to 6 s (640 irreducible k-points) on 4 vCPUs (AMD EPYC), summing to 15 s.", "Together these used 25 vCPU-minutes."]}}